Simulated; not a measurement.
{"step": "SiH3CH3* → SiH2CH3* + H*", "covered_by": "O*, 16 in the cell, or 12.9 a nm²", "face": "tetragonal WSi₂(112)", "about": "Part of a network of reactions for the thermal atomic layer deposition of WSi2 on itself. The slab was cut from the crystal at rev-vdW-DF2's lattice (a = 3.226, c = 7.858 Å), and is 8.4 Å thick, with its lowest 57% of atoms held and Si outermost. In rev-vdW-DF2 it had the lowest surface energy of 19 endings of 9 low-index faces that aren't polar, each in its smallest cell, at chemical potentials midway between those of the film's equilibria with its two neighbouring solids. In rev-vdW-DF2's tests of this slab with Cl, CO and an adatom, a finer k-mesh than the energies' moved an energy of adsorption by up to 0.005 eV (0.3%), a wider cell (where the site was the same) by 0.04 eV (2.4%), and more held layers by 0.09 eV (5.5%), where the percentages are of those energies' mean size. Its outer atoms shift off their symmetric places, in patterns that lie within 0.02 eV a cell of one another. The film is taken to be this form of the crystal, though it may grow in another, or be amorphous.", "method": "Plane-wave PAW DFT in our DFT code. rev-vdW-DF2 made the structures and vibrations, from starts that learned potentials proposed, and r²SCAN+rVV10, optB88-vdW and RPBE are single points on those structures. optB88-vdW is close kin to rev-vdW-DF2, so their agreement shows little. RPBE has no dispersion, so it binds large fragments too weakly, to the slab and to each other. A star marks what is adsorbed. Energies are electronic, with no zero-point energy unless they say so. PET-MAD ran with D3 dispersion. The slab is W24Si60, with its lowest 48 atoms held, in a cell of 1.24 nm² by 27.5 Å, with a dipole correction. Its k-mesh is 2×2 shifted for structures and 3×3 for energies, which are extrapolated from a Gaussian smearing of 0.2 eV. Each energy had a search for lower electronic states. rev-vdW-DF2's also tested for a magnet, and the other methods have spin only where it found one. In a bond or a structure the slab's atoms are marked (s) and the layer's (l), and z is from the slab's highest atom under the layer alone. Atoms count as bonded within 1.22 times the sum of their covalent radii plus 0.1 Å, and hollows of different stacking aren't told apart. Wavenumbers are with the slab held still, so by the reduced mass the stretch of a bond to one of its atoms is too low, by up to about half where that atom is much the lighter. The layer is held still too, so the stretch of a heavy atom's bond to one of its light atoms can be several times too low. The layer's copies are spectators, and whatever the equation names is added to them. Every structure has that same count, which stay whole on the slab but are arranged anew, and its energy is taken against the layer alone, as its own search arranged it, which needn't be the lowest way. What is added can squeeze the spectators into the rest of a small cell, which can cost more than on a wide face at this coverage. Only a metal atom that is added, bare or in a complex, may bond to spectators, and not if one of its ligands is their like. Any other bond to one counts as another species, and so as another step. Whether such a layer would form, or last at a process's temperature, isn't tested here. Each reactant and product is at its lowest found, in a cell of its own with the whole layer. But SiH3CH3* was sought by landing the free molecule, so a lower form may lie behind a barrier. A path may pass through such a form, and the values still count from the given one.", "the_layer_alone_in_rev-vdW-DF2": {"copies_by_their_bonds": {"O to 2 Si": 12, "O to 2 Si and 1 W": 3, "O to 1 Si and 1 W": 1}, "copies_under_a_slab_atom": 3, "it_rebuilds_the_face": "It moves atoms of the slab by up to about 1.7 Å."}, "search": "The learned potential PET-MAD began 18 scans and 40 guesses with the bonds half made, tried tops in 112 further arrangements of the spectators, and refined the lowest. DFT tried 1 of its lowest paths, and a lower one may exist. Moves between sites, of the spectators too, are taken to be faster than the step.", "known_errors": ["Against 15 barriers of small molecules on Ru, Rh, Ir and NiAl, derived from measurements (three are those of functionals that match molecular beams, one of them RPBE), the mean absolute error was 0.41 eV (46% of the mean size) in rev-vdW-DF2, 0.50 (55%) in r²SCAN+rVV10, 0.35 (39%) in optB88-vdW and 0.16 (18%) in RPBE. On average rev-vdW-DF2 put the 7 from the gas 0.56 eV (77%) too low, the 5 splittings on the surface 0.29 eV (31%) too low and the 3 recombinations 0.28 eV (22%) too high. In rev-vdW-DF2, 29 differences between them of over 0.2 eV (0.87 on average) were 58% off, and 86% had the right sign. So rev-vdW-DF2 missed our pass mark (0.2 eV and 25%, with differences under 50% off and 85% right in sign). RPBE met it. Trends between faces are barely tested. No measured case had a halogen, a precursor or a large ligand, or was on Mo or a silicide.", "That check is of clean faces. Among spectators only two values were checked, water's binding among O on Ru and CO's barrier to burning among O on Rh (with 0.44 of a layer, against the measured 0.5), and the mean absolute error was 0.18 eV (20% of the mean size) in rev-vdW-DF2, 0.33 (37%) in r²SCAN+rVV10, 0.18 (21%) in optB88-vdW and 0.27 (30%) in RPBE. These are too few for a pass.", "A lower arrangement may exist. A fragment that is no step's reactant has seldom had such a start.", "Of 161 random states and tops on covered faces, a search twice as long from another seed found one lower by over 0.1 eV for 29 (18%), by 1.12 eV at most, and only a higher one for 25. It found one for 1 of the 2 that had none.", "In 14 random cases with no spin in the narrower cells, VASP's r²SCAN+rVV10 gave the saddles' heights over their two ends within 0.008 eV of this program's on average (1.0% of their mean size), and 0.04 eV at worst."], "outcome": "The top is a saddle that was converged on DFT's forces, with a negative curvature along its mode. DFT relaxations from its two sides gave the structures before and after it. Those could stop at 0.05 eV/Å, so either may be a shelf and no true minimum.", "top_above_the_reactants_eV": {"covered": {"rev-vdW-DF2": 1.21, "r²SCAN+rVV10": 1.34, "optB88-vdW": 1.18, "RPBE": 1.43, "range": "0.25 eV, 19% of their mean size (0.16 eV without RPBE)"}, "clean": {"rev-vdW-DF2": 0.33, "r²SCAN+rVV10": 0.34, "optB88-vdW": 0.42, "RPBE": 0.47}}, "top_above_the_free_molecule_eV": {"covered": {"rev-vdW-DF2": 0.63, "r²SCAN+rVV10": 0.7, "optB88-vdW": 0.5, "RPBE": 1.47, "range": "0.97 eV, 118% of their mean size (0.20 eV without RPBE)", "signs": "agree"}, "clean": {"rev-vdW-DF2": 0.01, "r²SCAN+rVV10": 0.02, "optB88-vdW": 0.04, "RPBE": 0.62}}, "top_above_the_products_eV": {"covered": {"rev-vdW-DF2": 1.35, "r²SCAN+rVV10": 1.58, "optB88-vdW": 1.28, "RPBE": 1.35, "range": "0.30 eV, 22% of their mean size (0.30 eV without RPBE)"}, "clean": {"rev-vdW-DF2": 1.5, "r²SCAN+rVV10": 1.68, "optB88-vdW": 1.57, "RPBE": 1.67}}, "reaction_energy_eV": {"covered": {"rev-vdW-DF2": -0.14, "r²SCAN+rVV10": -0.24, "optB88-vdW": -0.09, "RPBE": 0.08, "range": "0.32 eV, 233% of their mean size (0.15 eV without RPBE)", "signs": "differ, but only by RPBE's"}, "clean": {"rev-vdW-DF2": -1.17, "r²SCAN+rVV10": -1.35, "optB88-vdW": -1.15, "RPBE": -1.19}}, "rise_of_the_top_from_the_clean_face_eV": {"rev-vdW-DF2": 0.62, "r²SCAN+rVV10": 0.69, "optB88-vdW": 0.46, "RPBE": 0.85, "range": "0.39 eV, 60% of their mean size (0.23 eV without RPBE)", "signs": "agree"}, "rates": {"about": "By transition-state theory, at kT/h over the highest in free energy of the top and the two sides, with no tunnelling, diffusion or count of equivalent paths. Where two fragments meet, a constant is per site, and is to be multiplied by both coverages. The adsorbate's atoms vibrate harmonically on a rigid slab, with imaginary modes and those under 50 cm⁻¹ raised to that, which understates the entropy of what is loosely bound. They leave out the layer's own vibrations and the entropy of its arrangements.", "°C": [200, 300, 400], "forward": {"rev-vdW-DF2_zero_point_change_to_the_top_eV": -0.06, "rev-vdW-DF2_prefactor_over_the_top_at_300_°C_per_s": "1.2e+12", "log10_rate_constant_per_s": {"rev-vdW-DF2": [-0.3, 1.9, 3.4], "r²SCAN+rVV10": [-1.6, 0.8, 2.5], "optB88-vdW": [0.0, 2.1, 3.6], "RPBE": [-2.6, 0.0, 1.8], "range": [2.6, 2.1, 1.8], "range_without_RPBE": [1.6, 1.3, 1.1]}}, "backward": {"rev-vdW-DF2_zero_point_change_to_the_top_eV": 0.0, "rev-vdW-DF2_prefactor_over_the_top_at_300_°C_per_s": "1.0e+13", "log10_rate_constant_per_s": {"rev-vdW-DF2": [-1.4, 1.2, 3.0], "r²SCAN+rVV10": [-3.8, -0.8, 1.2], "optB88-vdW": [-0.6, 1.8, 3.5], "RPBE": [-1.4, 1.2, 2.9], "range": [3.2, 2.6, 2.3], "range_without_RPBE": [3.2, 2.6, 2.3]}}, "from_the_gas": {"about": "Of an ideal gas that is trapped at every collision, and then either leaves or takes this step, on 15 sites a nm². It assumes a free way to where the path begins, which may be a ready hole in the layer, so the real chance may be orders of magnitude lower.", "collisions_per_site_and_s_at_10_Pa": [12000.0, 11000.0, 10000.0], "log10_chance_per_collision_if_the_way_in_is_free": {"rev-vdW-DF2": [-10.5, -9.2, -8.3], "r²SCAN+rVV10": [-11.2, -9.8, -8.8], "optB88-vdW": [-9.1, -8.0, -7.3], "RPBE": [-19.4, -16.6, -14.5], "range": [10.3, 8.6, 7.2], "range_without_RPBE": [2.1, 1.8, 1.5]}}}, "in_rev-vdW-DF2": {"apart": {"SiH3CH3*": "H to 1 Si", "SiH2CH3*": "Si to 1 Si", "H*": "H to 1 W"}, "along_the_path": {"before": {"eV_against_the_top_on_the_structures_mesh": -1.19, "parting_Si5–H8_Å": 1.55, "bonded": "H to 1 Si"}, "top": {"eV_against_the_top_on_the_structures_mesh": 0.0, "parting_Si5–H8_Å": 1.96, "bonded": "Si to 1 Si; H to 1 Si"}, "after": {"eV_against_the_top_on_the_structures_mesh": -0.6, "parting_Si5–H8_Å": 2.8, "bonded": "Si to 1 Si; H to 1 Si"}}, "at_the_top": {"bonds_to_the_slab_Å": {"Si5–Si(s)": [2.72], "H8–Si(s)": [1.6]}, "own_bonds_Å": {"C1–H2": 1.1, "C1–H3": 1.1, "C1–H4": 1.1, "C1–Si5": 1.87, "Si5–H6": 1.49, "Si5–H7": 1.51}, "bader_charge_e": -0.25, "bader_charges_e": {"C1": -0.72, "H2": 0.04, "H3": 0.05, "H4": 0.03, "Si5": 2.16, "H6": -0.62, "H7": -0.59, "H8": -0.58}, "work_function_eV": {"the_layer_alone": 5.9, "with_it": 5.42}, "wavenumbers_cm-1": "236i 65 87 126 148 164 328 549 592 670 684 809 862 877 902 1233 1397 1413 1523 2039 2172 2946 3024 3050", "to_the_nearest_spectators_Å": ["H8–O(l) 2.34", "H3–O(l) 2.45", "H8–O(l) 2.69"], "structure_Å": "C1 0.00 0.00 3.05; H2 1.01 -0.44 3.01; H3 0.02 1.01 2.61; H4 -0.32 0.10 4.10; Si5 -1.27 -1.08 2.18; H6 -1.30 -2.49 2.66; H7 -2.61 -0.44 2.48; H8 0.18 -1.57 0.95; Si(s) -2.81 -1.32 -0.05; Si(s) 1.28 -1.16 -0.13; O(l) 0.38 0.29 -0.45; O(l) -1.00 2.19 0.72; O(l) 2.74 -0.81 0.64"}}, "notes": ["SiH3CH3* is bound differently on the clean face (no bond to the slab), so the two faces' values are of unlike states."], "doubts": ["Some of these results are doubtful; see the notes after them."], "notes_on_the_results": {"doubts": ["SiH3CH3*, with the layer, moves an atom of the slab by about 1.69 Å, so it doesn't simply lie on the face as that was cut.", "SiH2CH3*, with the layer, moves an atom of the slab by about 1.69 Å, so it doesn't simply lie on the face as that was cut.", "In rev-vdW-DF2 1 of 5 starts of SiH2CH3* on the clean face didn't stay as they were. The lowest of those became SiHCH3* + H*, 0.37 eV below the given state, which may be short-lived.", "H*, with the layer, moves an atom of the slab by about 1.67 Å, so it doesn't simply lie on the face as that was cut.", "The top, with the layer, moves an atom of the slab by about 1.68 Å, so it doesn't simply lie on the face as that was cut."]}, "run_times": ["a search for a fragment's layers with the learned potential PET-MAD (113 atoms): 4,256 s on 16 vCPUs (AMD EPYC).", "anneals by molecular dynamics, and relaxations with a learned potential, and not DFT (100 atoms): 118 s on one shared H100.", "relaxations with a learned potential, and not DFT (100 atoms): 2 s on one shared H100.", "rev-vdW-DF2 relaxation of a slab in our DFT code, 3 runs (100 atoms): 112 to 200 s each on 16 vCPUs (AMD EPYC, Intel Xeon).", "rev-vdW-DF2 single point on a slab in our DFT code, with a search for lower electronic states, 4 runs (100 to 108 atoms): 39 to 299 s each on 16 vCPUs (AMD EPYC, Intel Xeon).", "a search for a fragment's poses with the learned potential PET-MAD (92 atoms): 195 s on 16 vCPUs (AMD EPYC).", "a search for a step's saddles with the learned potential PET-MAD, 2 runs (92 to 108 atoms): 1,197 to 2,054 s each on 16 vCPUs (AMD EPYC, Intel Xeon).", "a search for a fragment's poses among spectators with the learned potential PET-MAD (108 atoms): 1,019 s on 16 vCPUs (AMD EPYC).", "rev-vdW-DF2 search for a saddle and its ends in our DFT code, with the learned potential PET-MAD choosing the steps (108 atoms): 928 s on 16 vCPUs (Intel Xeon).", "r²SCAN+rVV10 single point on a slab in our DFT code, with a search for lower electronic states, 2 runs (100 to 108 atoms): 160 to 163 s each on 16 vCPUs (AMD EPYC).", "optB88-vdW single point on a slab in our DFT code, with a search for lower electronic states, 2 runs (100 to 108 atoms): 50 to 54 s each on 16 vCPUs (AMD EPYC).", "RPBE single point on a slab in our DFT code, with a search for lower electronic states, 2 runs (100 to 108 atoms): 95 to 209 s each on 16 vCPUs (Intel Xeon).", "rev-vdW-DF2 force constants of an adsorbate by finite differences in our DFT code, 2 runs (108 atoms): 364 to 975 s each on 16 vCPUs (AMD EPYC, Intel Xeon)."]}